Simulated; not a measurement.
{"formula": "W2Be17", "space_group": "R-3m", "property": "optical response and colour of a metal", "method": {"name": "r²SCAN", "program": "dft", "known_error": "In our tests on 21 metals, its reflectance near 633 nm missed the measured one by 4 percentage points in the median, but by 19 to 28 in copper, TiN and AuAl₂, and in an earlier test by 38 in VN."}, "notes": ["The spectrum is that of independent particles, without local fields or spin–orbit coupling. The free electrons' damping isn't calculated, but taken as 0.1 eV. The transitions between bands are smeared by 0.1 eV, and their lifetimes, which would smooth peaks and dips, are left out.", "A reflectance is a flat surface's at normal incidence, and the colour is that of its mirror reflection in daylight. They and ε are means over polarisations. The film is free-standing and has that mean ε, and the sunlight is AM1.5G. The sphere is far smaller than the wavelength, and a value for a range is a mean over photon energy. The dip is the lowest clear local minimum from 390 to 750 nm, and its place is only rough.", "The lowest plasmon is taken as the first energy at which ε₁ rises through zero with an ε₂ under 2, or under 5 if that zero is sharp. The strongest peak of energy loss can lie far higher. Over 8 eV ε₁ often grazes zero, so the plasmon can be many eV wide, and another zero could have counted. Its energy hasn't been tested against measurement."], "structure": {"cell": {"a": 7.272, "c": 10.536}, "sites": [["W", "6c", 0, 0, 0.3405], ["Be", "6c", 0, 0, 0.1006], ["Be", "9d", 0.5, 0, 0.5], ["Be", "18f", 0.3013, 0, 0], ["Be", "18h", 0.163, 0.837, 0.487]], "relaxed_in": "r²SCAN", "starting_structure": "a calculated one from the Alexandria database"}, "values": {"unscreened_plasma_energy_of_free_electrons_eV": 4.13, "least_unscreened_plasma_energy_over_polarisations_eV": 4.08, "polarisation_of_plasmon_and_onset": "none, as they are those of the mean ε", "lowest_plasmon_eV": 20.77, "interband_onset_eV": null, "reflectance_percent": {"450 nm": 44, "550 nm": 45, "633 nm": 49, "650 nm": 49}, "permittivity_at_633_nm": {"ε1": 0.57, "ε2": 16}, "dip_in_reflectance": {"wavelength_nm": 390, "reflectance_percent": 41}, "interband_ε2": {"0.5 eV": 71, "0.75 eV": 57, "1 eV": 38, "1.25 eV": 25, "1.5 eV": 19, "2 eV": 15, "3 eV": 13, "5 eV": 12}, "colour_CIELAB": {"L*": 74, "a*": 2, "b*": 3, "C*": 3}, "sunlight_absorbed_by_an_opaque_piece_percent": 43, "daylight_through_a_10_nm_film_percent": 31, "width_of_hyperbolic_range_eV": 0.0, "absorption_of_a_small_sphere_in_water_um2_per_um3": {"400 to 700 nm": 16, "700 to 1350 nm": 6.3}, "mean_interband_ε2_from_800_to_2500_nm": 41}, "ground_state": {"method": "r²SCAN", "program": "dft", "energy_above_hull_meV_per_atom": 26, "magnetic_order": "none"}, "notes_on_the_results": {"notes": ["The free electrons' plasma energy is 4.13 eV (4.1 across c and 4.2 along c). The mean ε₁ first rises through zero at 1.83 eV, but with an ε₂ of 16 that is too damped to count as a plasmon. The lowest zero that is sharp, or has little loss, is the plasmon at 20.77 eV.", "The mean ε₂ of the transitions between bands is already over 1 at 0.3 eV, the lowest energy that is looked at, so no onset is given. A clear window, in which it stays under 1 just above the plasmon, is looked for only where the plasmon lies under 5 eV.", "The absorption of a small sphere of it in water has no strong, clear peak between 0.5 and 5 eV, but rises to 41 μm² per μm³ by 5 eV. The sphere's plasmon needs ε₁ near −3.5 and a small ε₂.", "From 5.13 eV to 5.31 eV, ε₁ is negative for one polarisation and positive for another, and that is the widest of several such stretches. But to count as hyperbolic it has to be larger in size than ε₂ in both, and no such range is 0.05 eV wide. Within that stretch it comes nearest at 5.29 eV, where ε is −0.14 + 11i across c and 0.14 + 13i along c."]}, "run_times": {"this_property": ["r²SCAN single point with independent-particle optics (19 atoms, 400 k-points, 100 bands, k·p interpolation between the k-points): 1.8 min on 4 vCPUs (Intel Xeon)."]}}